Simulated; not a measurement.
{"formula": "TiSnO3", "space_group": "P2_1/m", "property": "point defect", "of": {"defect": "V on Ti's site"}, "method": {"name": "HSE06 supercell at one k-point, with the atoms held where r²SCAN+rVV10 left them after a search in PBEsol, and corrected for its size", "program": "VASP 6.6.1, with our DFT code for the band gap and the permittivities, and pydefect 0.10.1 for the correction", "known_error": "Twelve levels of V to Ni in five semiconductors, none an oxide or halide, lay 0.2 eV too near the valence band on average and up to 0.75."}, "notes": ["Charges from +1 to −3 were calculated, in a supercell of 60 atoms whose images lie 9.6 Å apart. There, at one mean-value k-point, away from Γ, VASP relaxed 27 defect structures with PBEsol, and then, with r²SCAN+rVV10, the best at each charge that the defect held. A relaxation stops, often at its first step in the second functional, once it is predicted to gain under 4 meV more in the first or 8 meV in the second, and that gain is counted. One that runs out of steps may have up to 50 meV left. The size correction (after Kumagai and Oba) uses a static permittivity of 11 to 38 by axis.", "VASP then ran HSE06 on six of the defect's structures and on the perfect cell, with the atoms held. Those are the states that were stable in r²SCAN or might become so, with any other spin that lay lowest in PBEsol but that neither of the two could hold, and the hybrid hasn't tested any other charge. The valence-band top is the perfect cell's highest level, moved by r²SCAN's step from its k-point to the true top, and the gap of 3.1 eV is HSE06's by our DFT code. These values leave out spin–orbit coupling, which hardly changes the ground state's gap.", "Only the nearest neighbours are listed, so longer bonds may be left out.", "The remaining notes are on the crystal's structure and ground state.", "The gap in r²SCAN+rVV10 is typically 20 to 30% too narrow, by our tests."], "caution": "Some of these results are doubtful; see the notes after them.", "values": {"host_band_gap_eV": 3.09, "stable_charges": [1, 0, -1, -2, -3], "transition_levels": [{"charges": "+1/0", "above_valence_band_eV": 0.6, "below_conduction_band_eV": 2.49}, {"charges": "0/-1", "above_valence_band_eV": 1.77, "below_conduction_band_eV": 1.32}, {"charges": "-1/-2", "above_valence_band_eV": 2.69, "below_conduction_band_eV": 0.4}, {"charges": "-2/-3", "above_valence_band_eV": 2.79, "below_conduction_band_eV": 0.3}]}, "structure": {"cell": {"a": 6.151, "b": 3.658, "c": 6.702, "beta": 111.4}, "sites": [["Ti", "2e", 0.0178, 0.25, 0.1936], ["Sn", "2e", 0.4196, 0.25, 0.7225], ["O", "2e", 0.0532, 0.25, 0.902], ["O", "2e", 0.3091, 0.25, 0.3865], ["O", "2e", 0.8059, 0.25, 0.3269]], "relaxed_in": "r²SCAN+rVV10", "starting_structure": "a calculated one from the Alexandria database"}, "ground_state": {"method": "r²SCAN+rVV10", "program": "our DFT code", "energy_above_hull_meV_per_atom": 68, "magnetic_order": "none"}, "notes_on_the_results": {"notes": ["As the Fermi level rises through the gap, the defect's charge goes from +1 to 0, then −1, then −2, then −3. (+1/0) lies 0.60 eV above the valence-band top and 2.49 eV below the conduction-band bottom. (0/−1) lies 1.77 eV above the valence-band top and 1.32 eV below the conduction-band bottom. (−1/−2) lies 2.69 eV above the valence-band top and 0.40 eV below the conduction-band bottom. (−2/−3) lies 2.79 eV above the valence-band top and 0.30 eV below the conduction-band bottom.", "Counting from the valence-band top, the study from r²SCAN+rVV10's energies, in the same gap, has (+1/0) at 1.01 eV; (0/−1) at 1.92 eV; (−1/−3) at 2.62 eV.", "At a charge of +1, it has 5 O at 1.70 to 2.01 Å, where Ti had 5 O at 1.79 to 2.04 Å. At a charge of 0, with one unpaired electron and 90% of the atoms' spin on one V, it has 5 O at 1.71 to 1.97 Å, where Ti had 5 O at 1.79 to 2.04 Å. At a charge of −1, with two unpaired electrons and 93% of the atoms' spin on one V, it has 5 O at 1.86 to 2.00 Å, where Ti had 5 O at 1.79 to 2.04 Å. At a charge of −2, with one unpaired electron and 92% of the atoms' spin on one V and one Ti, it has 5 O at 1.88 to 2.18 Å, where Ti had 5 O at 1.79 to 2.04 Å. At a charge of −3, with two unpaired electrons and 68% of the atoms' spin on one V, it has 5 O at 1.98 to 2.12 Å, where Ti had 5 O at 1.79 to 2.04 Å.", "At a charge of −2, HSE06 leaves a force of 1.2 eV/Å, net of any in the perfect cell, on an atom, so that state might gain up to some tenths of an eV by relaxing.", "Where V has a partly filled d or f shell, its levels are less sure, since its structures and spins come from semilocal functionals, and a hybrid too can misplace such a shell. That near the conduction-band bottom, and at so high a charge, (−2/−3) may not lie in the gap at all, given the error of the correction for the cell's size.", "The charge −2 is stable by only 0.05 eV, which is within this method's error, so it may not be stable at all. In the study in r²SCAN, the last electron at a charge of −2 and −3 is bound hardly more deeply, if at all, than one that traps itself in the perfect crystal, which gains 0.47 eV with its self-interaction avoided. So it may belong or pass to the host, and those charges may not be stable. In such a compound of Ti, HSE06's gap may be too wide as well as too narrow, and the levels' depths err with it.", "The remaining notes are on the crystal's structure and ground state.", "Another structure of this formula, one from the Materials Project in space group R-3, lies 41 meV per atom below the crystal."]}, "run_times": {"this_property": ["Our DFT code, r²SCAN single point, 2 runs (10 atoms): 5 s (80 k-points) and 7 s (270 k-points) on 4 vCPUs (AMD EPYC).", "Our DFT code, r²SCAN single point with band energies, 2 runs (10 atoms, 80 k-points): 5 s (bands at 19 k-points) and 9 s (bands at 138 k-points) on 4 vCPUs (AMD EPYC).", "Our DFT code, HSE06 single point with band energies (10 atoms, 80 k-points, bands at 5 k-points): 61 s on 16 vCPUs (AMD EPYC).", "Our DFT code, r²SCAN single point with band energies (10 atoms, 128 k-points, bands at 4 k-points): 8 s on 4 vCPUs (AMD EPYC).", "Our DFT code, r²SCAN DFPT Γ-point phonons, permittivity and Born charges with their ground state (10 atoms, 96 k-points, further k-points of its own for the field's response): 33 s on 16 vCPUs (Intel Xeon).", "pydefect, finite-size charge corrections, 34 runs: 2 to 4 s each on 4 vCPUs, summing to 76 s.", "Its runs, timed or not, include those on the perfect crystal, and the semilocal search for the defect's structures."]}}